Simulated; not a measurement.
{"series": "2 F, at the vacancy that O99 leaves in a stack of HfO₂/SiO₂ on Si(001), and in stacks of the same bonding, by the channel's share of Ge", "what_changes": "the channel's share of Ge", "about": "These values are gathered from the members' own records, and the series may have further members that aren't given here. A pair of members is compared in the methods that have both. The methods disagree on it if two put it in opposite orders, each by more than any stated margin, and it's otherwise too close to tell if one is within that margin. Signs are counted likewise. A percentage is null where the mean size is within the margin. Agreement between methods doesn't show that they're right.", "quantities": [{"quantity": "the binding energy against the free atoms or radicals, in eV, with the Fermi level at mid-gap in the material that each member names", "methods_and_checks": [{"for": ["0%: a vacancy of O, with Si"], "about": "Plane-wave PAW DFT, with waves that fade out about a cutoff of 510 eV and end at 561, the one k-point (¼, ¼, ¼) and 0.01 eV of Gaussian smearing. The meta-GGA r²SCAN and the screened hybrid HSE06 each relaxed all the atoms, at a fixed lattice. The learned potential PET-MAD proposed the forms. Each defect is in its lowest held charge, and a group such as OH is whole unless a note says otherwise. A layer's band edges are calculated apart, in the same functional on a k-mesh, and lined up by the potential at its inner atoms. They are the bulk material's, and lack a thin layer's confinement, though a monolayer's are those of the lone sheet. A crystal's have r²SCAN's shift from spin–orbit coupling, which nothing else has, and a glass's lie in the tails of its bands. Against 10 measured activation energies of H₂'s reaction with dangling bonds and of the H's loss, with zero-point terms, HSE06 was 0.35 eV off on average (16% of their size). That missed our marks, but beat predicting no change between like cases. The others' mean misses were: HISS 0.36 eV (17%), r²SCAN 0.39 eV (18%). At the Si and Ge of a channel, its barriers counted from H₂ in the gas were on average 0.33 eV too low (21%), and its energies to free an H atom 0.48 eV too high (18%). Some of the measured barriers count from H₂ dissolved in the oxide, which could move that first error by 0.1 eV (6%) either way. Those are all in Si, SiGe, SiC or SiO₂, and no other material's, passivant's or step's energy was checked. r²SCAN's anharmonic X–H stretches were on average 2.6% from 12 measured ones, some of them on free surfaces. That failed our check, as it did no better between like cases than predicting no change. Against 10 measured levels of dangling bonds at Si and SiC under SiO₂, HSE06 was 0.58 eV off on average (28% of the gap). That failed our check, as it did no better between like cases than predicting no change. On Si its +1/0 levels were on average 0.31 eV too low (28%), and its 0/−1 levels 0.13 eV too high (12%). On SiC those of a C adatom over a second-layer C, which may not be the measured centre, were 2.01 eV too high (62%). Against 46 measured levels of main-group defects in bulk crystals, placed in the middle of such stacks' channels, HSE06 gave a value for 43, and was 0.13 eV off on average (7% of the gap). That missed our marks, but beat predicting no change between like cases. Against 24 measured levels of transition metals placed likewise, HSE06 was 0.18 eV off on average (13% of the gap). That passed our check. Against 9 measured levels in insulators, which are less surely assigned, HSE06 gave a value for 7, and was 0.54 eV off on average (8% of the insulator's calculated gap), mostly too low. That missed our marks, but beat predicting no change between like cases. Against 36 measured valence offsets at insulators, HSE06 was 0.73 eV off on average (36% of their size), mostly too low. That missed our marks, but beat predicting no change between like cases. HSE06's isotropic hyperfine couplings were a median of 22% from 9 measured ones. That missed our marks, but beat predicting no change between like cases. For HfO₂/SiO₂ on Si(001), the HSE06 barrier for holes from Si into amorphous SiO₂, as a mean over its interfaces, is 0.61 eV (14%) under the median of 4 laboratories' measurements. For HfO₂/SiO₂ on Si(001), the HSE06 barrier for holes from amorphous HfO₂ into amorphous SiO₂, as a mean over its interfaces, is 0.54 eV (53%) under the median of 2 laboratories' measurements. For HfO₂/SiO₂ on Si(001), the HSE06 barrier for electrons from the valence edge of Si into amorphous SiO₂, as a mean over its interfaces, is 0.63 eV (15%) under the median of 2 laboratories' measurements. "}, {"for": ["25%: a vacancy of O, with Si₀.₇₅Ge₀.₂₅"], "about": "Plane-wave PAW DFT, with waves that fade out about a cutoff of 510 eV and end at 561, the one k-point (¼, ¼, ¼) and 0.01 eV of Gaussian smearing. The meta-GGA r²SCAN and the screened hybrid HSE06 each relaxed all the atoms, at a fixed lattice. The learned potential PET-MAD proposed the forms. Each defect is in its lowest held charge, and a group such as OH is whole unless a note says otherwise. A layer's band edges are calculated apart, in the same functional on a k-mesh, and lined up by the potential at its inner atoms. They are the bulk material's, and lack a thin layer's confinement, though a monolayer's are those of the lone sheet. A crystal's have r²SCAN's shift from spin–orbit coupling, which nothing else has, and a glass's lie in the tails of its bands. Against 10 measured activation energies of H₂'s reaction with dangling bonds and of the H's loss, with zero-point terms, HSE06 was 0.35 eV off on average (16% of their size). That missed our marks, but beat predicting no change between like cases. The others' mean misses were: HISS 0.36 eV (17%), r²SCAN 0.39 eV (18%). At the Si and Ge of a channel, its barriers counted from H₂ in the gas were on average 0.33 eV too low (21%), and its energies to free an H atom 0.48 eV too high (18%). Some of the measured barriers count from H₂ dissolved in the oxide, which could move that first error by 0.1 eV (6%) either way. Those are all in Si, SiGe, SiC or SiO₂, and no other material's, passivant's or step's energy was checked. r²SCAN's anharmonic X–H stretches were on average 2.6% from 12 measured ones, some of them on free surfaces. That failed our check, as it did no better between like cases than predicting no change. Against 10 measured levels of dangling bonds at Si and SiC under SiO₂, HSE06 was 0.58 eV off on average (28% of the gap). That failed our check, as it did no better between like cases than predicting no change. On Si its +1/0 levels were on average 0.31 eV too low (28%), and its 0/−1 levels 0.13 eV too high (12%). On SiC those of a C adatom over a second-layer C, which may not be the measured centre, were 2.01 eV too high (62%). Against 46 measured levels of main-group defects in bulk crystals, placed in the middle of such stacks' channels, HSE06 gave a value for 43, and was 0.13 eV off on average (7% of the gap). That missed our marks, but beat predicting no change between like cases. Against 24 measured levels of transition metals placed likewise, HSE06 was 0.18 eV off on average (13% of the gap). That passed our check. Against 9 measured levels in insulators, which are less surely assigned, HSE06 gave a value for 7, and was 0.54 eV off on average (8% of the insulator's calculated gap), mostly too low. That missed our marks, but beat predicting no change between like cases. Against 36 measured valence offsets at insulators, HSE06 was 0.73 eV off on average (36% of their size), mostly too low. That missed our marks, but beat predicting no change between like cases. HSE06's isotropic hyperfine couplings were a median of 22% from 9 measured ones. That missed our marks, but beat predicting no change between like cases. For HfO₂/SiO₂ on Si₀.₇₅Ge₀.₂₅(001), the HSE06 barrier for holes from amorphous HfO₂ into amorphous SiO₂, as a mean over its interfaces, is 0.54 eV (53%) under the median of 2 laboratories' measurements. "}], "members": [{"member": "0%: a vacancy of O, with Si", "note": "Bare: In r²SCAN the search found a lower electronic state for charge −2, whose energy is given without a relaxation of its own.", "HSE06": 9.3, "HISS": 9.6, "r²SCAN": 9.77}, {"member": "25%: a vacancy of O, with Si₀.₇₅Ge₀.₂₅", "HSE06": 9.31, "HISS": 9.62, "r²SCAN": 9.78}], "agreement": {"margin": 0.05, "all methods": {"on_each_member's_sign": {"agree": 2, "disagree": 0}, "on_each_pair's_order": {"agree": 0, "disagree": 0, "too_close_to_tell": 1}}, "HISS against HSE06": {"on_each_member's_sign": {"agree": 2, "disagree": 0}, "on_each_pair's_order": {"agree": 0, "disagree": 0, "too_close_to_tell": 1}, "mean_difference": 0.305, "mean_absolute_difference_as_percent_of_the_mean_size": 3.3, "mean_absolute_difference_in_changes_between_members_as_percent_of_their_mean_size": null}, "r²SCAN against HSE06": {"on_each_member's_sign": {"agree": 2, "disagree": 0}, "on_each_pair's_order": {"agree": 0, "disagree": 0, "too_close_to_tell": 1}, "mean_difference": 0.47, "mean_absolute_difference_as_percent_of_the_mean_size": 5.1, "mean_absolute_difference_in_changes_between_members_as_percent_of_their_mean_size": null}}}, {"quantity": "the energy that passivation takes up, in eV, with atoms exchanged with their elements and the Fermi level at mid-gap in the material that each member names", "methods_and_checks": [{"for": ["0%: a vacancy of O, with Si"], "about": "Plane-wave PAW DFT, with waves that fade out about a cutoff of 510 eV and end at 561, the one k-point (¼, ¼, ¼) and 0.01 eV of Gaussian smearing. The meta-GGA r²SCAN and the screened hybrid HSE06 each relaxed all the atoms, at a fixed lattice. The learned potential PET-MAD proposed the forms. Each defect is in its lowest held charge, and a group such as OH is whole unless a note says otherwise. A layer's band edges are calculated apart, in the same functional on a k-mesh, and lined up by the potential at its inner atoms. They are the bulk material's, and lack a thin layer's confinement, though a monolayer's are those of the lone sheet. A crystal's have r²SCAN's shift from spin–orbit coupling, which nothing else has, and a glass's lie in the tails of its bands. Against 10 measured activation energies of H₂'s reaction with dangling bonds and of the H's loss, with zero-point terms, HSE06 was 0.35 eV off on average (16% of their size). That missed our marks, but beat predicting no change between like cases. The others' mean misses were: HISS 0.36 eV (17%), r²SCAN 0.39 eV (18%). At the Si and Ge of a channel, its barriers counted from H₂ in the gas were on average 0.33 eV too low (21%), and its energies to free an H atom 0.48 eV too high (18%). Some of the measured barriers count from H₂ dissolved in the oxide, which could move that first error by 0.1 eV (6%) either way. Those are all in Si, SiGe, SiC or SiO₂, and no other material's, passivant's or step's energy was checked. r²SCAN's anharmonic X–H stretches were on average 2.6% from 12 measured ones, some of them on free surfaces. That failed our check, as it did no better between like cases than predicting no change. Against 10 measured levels of dangling bonds at Si and SiC under SiO₂, HSE06 was 0.58 eV off on average (28% of the gap). That failed our check, as it did no better between like cases than predicting no change. On Si its +1/0 levels were on average 0.31 eV too low (28%), and its 0/−1 levels 0.13 eV too high (12%). On SiC those of a C adatom over a second-layer C, which may not be the measured centre, were 2.01 eV too high (62%). Against 46 measured levels of main-group defects in bulk crystals, placed in the middle of such stacks' channels, HSE06 gave a value for 43, and was 0.13 eV off on average (7% of the gap). That missed our marks, but beat predicting no change between like cases. Against 24 measured levels of transition metals placed likewise, HSE06 was 0.18 eV off on average (13% of the gap). That passed our check. Against 9 measured levels in insulators, which are less surely assigned, HSE06 gave a value for 7, and was 0.54 eV off on average (8% of the insulator's calculated gap), mostly too low. That missed our marks, but beat predicting no change between like cases. Against 36 measured valence offsets at insulators, HSE06 was 0.73 eV off on average (36% of their size), mostly too low. That missed our marks, but beat predicting no change between like cases. HSE06's isotropic hyperfine couplings were a median of 22% from 9 measured ones. That missed our marks, but beat predicting no change between like cases. For HfO₂/SiO₂ on Si(001), the HSE06 barrier for holes from Si into amorphous SiO₂, as a mean over its interfaces, is 0.61 eV (14%) under the median of 4 laboratories' measurements. For HfO₂/SiO₂ on Si(001), the HSE06 barrier for holes from amorphous HfO₂ into amorphous SiO₂, as a mean over its interfaces, is 0.54 eV (53%) under the median of 2 laboratories' measurements. For HfO₂/SiO₂ on Si(001), the HSE06 barrier for electrons from the valence edge of Si into amorphous SiO₂, as a mean over its interfaces, is 0.63 eV (15%) under the median of 2 laboratories' measurements. "}, {"for": ["25%: a vacancy of O, with Si₀.₇₅Ge₀.₂₅"], "about": "Plane-wave PAW DFT, with waves that fade out about a cutoff of 510 eV and end at 561, the one k-point (¼, ¼, ¼) and 0.01 eV of Gaussian smearing. The meta-GGA r²SCAN and the screened hybrid HSE06 each relaxed all the atoms, at a fixed lattice. The learned potential PET-MAD proposed the forms. Each defect is in its lowest held charge, and a group such as OH is whole unless a note says otherwise. A layer's band edges are calculated apart, in the same functional on a k-mesh, and lined up by the potential at its inner atoms. They are the bulk material's, and lack a thin layer's confinement, though a monolayer's are those of the lone sheet. A crystal's have r²SCAN's shift from spin–orbit coupling, which nothing else has, and a glass's lie in the tails of its bands. Against 10 measured activation energies of H₂'s reaction with dangling bonds and of the H's loss, with zero-point terms, HSE06 was 0.35 eV off on average (16% of their size). That missed our marks, but beat predicting no change between like cases. The others' mean misses were: HISS 0.36 eV (17%), r²SCAN 0.39 eV (18%). At the Si and Ge of a channel, its barriers counted from H₂ in the gas were on average 0.33 eV too low (21%), and its energies to free an H atom 0.48 eV too high (18%). Some of the measured barriers count from H₂ dissolved in the oxide, which could move that first error by 0.1 eV (6%) either way. Those are all in Si, SiGe, SiC or SiO₂, and no other material's, passivant's or step's energy was checked. r²SCAN's anharmonic X–H stretches were on average 2.6% from 12 measured ones, some of them on free surfaces. That failed our check, as it did no better between like cases than predicting no change. Against 10 measured levels of dangling bonds at Si and SiC under SiO₂, HSE06 was 0.58 eV off on average (28% of the gap). That failed our check, as it did no better between like cases than predicting no change. On Si its +1/0 levels were on average 0.31 eV too low (28%), and its 0/−1 levels 0.13 eV too high (12%). On SiC those of a C adatom over a second-layer C, which may not be the measured centre, were 2.01 eV too high (62%). Against 46 measured levels of main-group defects in bulk crystals, placed in the middle of such stacks' channels, HSE06 gave a value for 43, and was 0.13 eV off on average (7% of the gap). That missed our marks, but beat predicting no change between like cases. Against 24 measured levels of transition metals placed likewise, HSE06 was 0.18 eV off on average (13% of the gap). That passed our check. Against 9 measured levels in insulators, which are less surely assigned, HSE06 gave a value for 7, and was 0.54 eV off on average (8% of the insulator's calculated gap), mostly too low. That missed our marks, but beat predicting no change between like cases. Against 36 measured valence offsets at insulators, HSE06 was 0.73 eV off on average (36% of their size), mostly too low. That missed our marks, but beat predicting no change between like cases. HSE06's isotropic hyperfine couplings were a median of 22% from 9 measured ones. That missed our marks, but beat predicting no change between like cases. For HfO₂/SiO₂ on Si₀.₇₅Ge₀.₂₅(001), the HSE06 barrier for holes from amorphous HfO₂ into amorphous SiO₂, as a mean over its interfaces, is 0.54 eV (53%) under the median of 2 laboratories' measurements. "}], "members": [{"member": "0%: a vacancy of O, with Si", "note": "Bare: In r²SCAN the search found a lower electronic state for charge −2, whose energy is given without a relaxation of its own.", "HSE06": -7.75, "HISS": -8.31, "r²SCAN": -8.06}, {"member": "25%: a vacancy of O, with Si₀.₇₅Ge₀.₂₅", "HSE06": -7.76, "HISS": -8.32, "r²SCAN": -8.07}], "agreement": {"margin": 0.05, "all methods": {"on_each_member's_sign": {"agree": 2, "disagree": 0}, "on_each_pair's_order": {"agree": 0, "disagree": 0, "too_close_to_tell": 1}}, "HISS against HSE06": {"on_each_member's_sign": {"agree": 2, "disagree": 0}, "on_each_pair's_order": {"agree": 0, "disagree": 0, "too_close_to_tell": 1}, "mean_difference": -0.56, "mean_absolute_difference_as_percent_of_the_mean_size": 7.2, "mean_absolute_difference_in_changes_between_members_as_percent_of_their_mean_size": null}, "r²SCAN against HSE06": {"on_each_member's_sign": {"agree": 2, "disagree": 0}, "on_each_pair's_order": {"agree": 0, "disagree": 0, "too_close_to_tell": 1}, "mean_difference": -0.31, "mean_absolute_difference_as_percent_of_the_mean_size": 4.0, "mean_absolute_difference_in_changes_between_members_as_percent_of_their_mean_size": null}}}]}